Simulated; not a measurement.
{"property": "core-level binding energies and their shifts (XPS)", "surface": "bare β-Si₃N₄(0001)", "species": "Si2Cl6 (hexachlorodisilane), after a reaction on the surface. It is split into Cl4Si2 (bonded to the surface's N and Si) and 2 × Cl (bonded to the surface's Si). Within the adsorbate 3 Si–Cl bonds opened and 1 Si–Cl bond formed.", "structure_from": "r²SCAN+rVV10 in our DFT code relaxed it, after a search with a learned potential. That search was for the whole adsorbate and met this product on the way, so other products may lie lower, and the barrier to it wasn't calculated. In that functional it lies at -7.29 eV from the clean slab and the free adsorbate.", "series": ["Core levels of the products of the adsorption of Si2Cl6 on β-Si₃N₄(0001), changing how the surface is ended"], "slab": "The slab was cut from the bulk crystal, with five atomic planes. Its lowest layers are held at the bulk's places, and their cut bonds are capped with H. Its top was annealed with the learned potential PET-MAD-S 1.6, and r²SCAN+rVV10 then chose among several forms. Here its cell has 47 Si, 60 N, 18 H and 6 Cl in all, on 1.50 nm², which makes 0.67 of the added species per nm². This is the cleaved face, whose threefold Si and twofold N atoms have states in the gap. The crystal's own narrow channels run straight through the slab, to its held back. The clean face is metastable, as a rearranged form of a slab of 123 atoms lies about 1.5 eV lower in r²SCAN+rVV10.", "definition": "A binding energy is the energy that takes one electron out of that atom's core shell, with the other electrons relaxed and the nuclei held, as in the main line of an X-ray photoelectron spectrum (XPS). It counts from the clean face's vacuum level, with the substrate's own lines held where they are on the clean face, as spectra are aligned in practice. A measured spectrum counts from the sample's Fermi level, and so lies several eV lower, so it's the distances between the lines here, the substrate's included, that compare with one. A shift is this line less the other, so that a positive one is a higher binding energy. Its initial-state part is the change in the depth of the shell's Kohn–Sham level without a hole, and its final-state part is the rest, which is negative where the hole is better screened. Satellites, multiplets and vibrations are left out.", "method": "Plane-wave PAW DFT in VASP 6.6.1, in r²SCAN, HSE06 and PBEsol, all on that one structure, with a cutoff of 450 eV, real-space projectors, Gaussian smearing of 0.05 eV, the Γ point, and the Coulomb kernel cut off across the vacuum. The PAW files are Si_GW, N_GW, H and Cl_GW. Each energy is the difference of two self-consistent total energies, with and without the hole (ΔSCF). The hole is spherical and has no spin, and the rest of the core is frozen. The runs have no spin. The electron leaves the slab. Our own classical correction turns the thin slab, with a hole in every cell, into a thick solid with one hole. It treats the hole as a charge in a layered dielectric (after Komsa and Pasquarello, Phys. Rev. Lett. 110, 095505, 2013), whose permittivity is the slab's own answer to a field in r²SCAN. With a hole the bands' fillings are held, with few or no empty bands, so VASP's warnings of too few bands and of their order are expected. The energy is minimised until a step gains under 3 meV, or for at most 16 steps (twice, if those still gain over 30), in PBEsol from the ground state's orbitals, and then in each other functional from the last one's. That aims at the state which grows out of the ground state, though where the hole pulls an empty level down, electrons can drift into it. Charges are Bader's, from critic2, and count the hole's own. They're only a rough guide to a shift, since a hole makes its atom's basin swell, and the border between two atoms of one element moves easily. So a species' gain of Bader electrons overstates what the hole draws from the slab, most of all where its atom is bonded to the surface. A bond here is a distance within about 0.4 Å of the sum of two covalent radii.", "scale": "The calculation gives only differences, so each functional is made to match one measured line of each element, which no shift depends on: Si 2p3/2 at 107.1 eV in SiH4 gas (our estimate from the 107.3 eV that Ozaki et al., 2016 give for Si 2p, which we take for the doublet's centre); Cl 2p3/2 at 207.39 eV in HCl gas (as given by Beach, 1985); N 1s at 405.52 eV in NH3 gas (as given by Jana and Herbert, 2023).", "known_errors": "Our lab check was on OH, water and small molecules on oxides, half of them on TiO₂. r²SCAN missed 14 measured shifts between two lines of one element in one sample by 0.30 eV on average, or 11% of their mean size (HSE06 by 0.31 eV and PBEsol by 0.29 eV), and by 1.1 at most, and had the right sign in 14 of the 14 of 0.2 eV or more. It missed 4 distances between lines of unlike elements by 0.34 eV on average, or 0.16% (HSE06 by 0.26 eV and PBEsol by 0.53 eV), and by 0.5 at most. That met our own marks. It had no case like this one, with such a species on this sort of substrate, so these values' errors may be larger. On the molecules by which we chose the PAW files, r²SCAN's shifts differed on average from those of all-electron PySCF, whose whole core relaxes, by 0.18 eV for Si (7%; 6 molecules; 0.11 eV in the final-state part alone), 0.09 eV for Cl (3%; 7 molecules; 0.03 eV in the final-state part alone) and 0.04 eV for N (1%; 8 molecules; 0.02 eV in the final-state part alone). In tests on a few insulators and semiconductors, a line moved by 0.03 eV on average and 0.16 at most with the holes twice as far apart, at the same coverage (21 holes, in PBEsol); by 0.03 eV on average and 0.10 at most with a thicker slab (9 holes, in PBEsol); by 0.01 eV on average and 0.08 at most with a finer k-mesh (15 holes, in PBEsol); by 0.03 eV on average and 0.13 at most with a cutoff of 600 eV and exact projectors (9 holes, in r²SCAN). Between our thin slabs of one compound, the distance of the substrate's own lines from each other varies by up to about 0.4 eV (0.7 in SrTiO₃). No shift of a surface species from a free molecule was checked against measurements, and such a one also has the error of the face's vacuum level. The lines are for this coverage, and include the field of the species in the other cells. In three PBEsol tests outside metals, a quarter of the coverage moved a line by 0.14 to 0.37 eV, or 14 to 27% of the species' change to the vacuum level. A line also depends on its structure: bonds 0.02 Å shorter moved one molecule's Hf 4f by 0.22 eV.", "substrate": {"about": "Its own lines are of a hole on one atom near the clean slab's middle, which is only 3 Å under its outermost atoms, moved by their initial-state shifts to the mean of that element's atoms there.", "binding_energy_eV": {"Si 2p3/2": {"r²SCAN": 106.81, "HSE06": 106.81, "PBEsol": 106.73}, "N 1s": {"r²SCAN": 402.64, "HSE06": 402.66, "PBEsol": 402.81}}, "standard_deviation_of_those_atoms'_levels_in_r²SCAN_eV": {"Si": 0.15, "N": 0.25}, "electronic_permittivity_in_the_slab's_middle_in_r²SCAN": 4.2, "change_of_the_vacuum_level_from_the_clean_face's_in_r²SCAN_eV": -0.12}, "lines": [{"line": "Si 2p3/2", "atom": "Si1", "which_is": "Si in Cl4Si2, bonded to Cl and Si, and to 3 N of the surface", "atoms_like_it_with_itself": 1, "bond_lengths_ang": {"Cl": [2.22], "Si": [2.34], "surface N": [1.81, 1.94, 2.05]}, "height_over_the_clean_face's_outermost_heavy_atom_ang": 0.3, "binding_energy_eV": {"r²SCAN": 108.39, "HSE06": 108.56, "PBEsol": 108.26}, "shifts": [{"from": "the substrate's own line", "eV": {"r²SCAN": 1.58, "HSE06": 1.74, "PBEsol": 1.53}, "initial-state_part_in_r²SCAN_eV": 2.11, "final-state_part_in_r²SCAN_eV": -0.53}, {"from": "free Si2Cl6's Si bonded to 3 Cl and Si", "eV": {"r²SCAN": -0.79, "HSE06": -0.74, "PBEsol": -0.79}, "initial-state_part_in_r²SCAN_eV": 0.71, "final-state_part_in_r²SCAN_eV": -1.5}], "in_r²SCAN": {"bader_charge_without_and_with_the_hole_e": [2.17, 1.4], "species'_gain_of_bader_electrons_with_the_hole": 0.89, "correction_for_the_hole's_images_already_included_eV": 1.95}}, {"line": "Cl 2p3/2", "atom": "Cl2", "which_is": "Cl in Cl4Si2, bonded to Si, and to Si of the surface", "atoms_like_it_with_itself": 2, "bond_lengths_ang": {"Si": [2.41], "surface Si": [2.15]}, "height_over_the_clean_face's_outermost_heavy_atom_ang": 1.5, "binding_energy_eV": {"r²SCAN": 205.57, "HSE06": 205.54, "PBEsol": 205.56}, "shifts": [{"from": "free Si2Cl6's Cl bonded to Si", "eV": {"r²SCAN": -0.89, "HSE06": -0.92, "PBEsol": -0.86}, "initial-state_part_in_r²SCAN_eV": 0.61, "final-state_part_in_r²SCAN_eV": -1.5}], "in_r²SCAN": {"bader_charge_without_and_with_the_hole_e": [-0.74, -0.05], "species'_gain_of_bader_electrons_with_the_hole": 0.24, "range_of_the_like_atoms'_initial-state_shifts_from_this_one_eV": [0.0, 0.2], "correction_for_the_hole's_images_already_included_eV": 2.04}}, {"line": "Cl 2p3/2", "atom": "Cl3", "which_is": "Cl in Cl4Si2, bonded to Si, and to Si of the surface", "atoms_like_it_with_itself": 1, "bond_lengths_ang": {"Si": [2.22], "surface Si": [2.33]}, "height_over_the_clean_face's_outermost_heavy_atom_ang": 1.6, "binding_energy_eV": {"r²SCAN": 206.05, "HSE06": 206.04, "PBEsol": 206.0}, "shifts": [{"from": "free Si2Cl6's Cl bonded to Si", "eV": {"r²SCAN": -0.4, "HSE06": -0.42, "PBEsol": -0.43}, "initial-state_part_in_r²SCAN_eV": 1.17, "final-state_part_in_r²SCAN_eV": -1.57}], "in_r²SCAN": {"bader_charge_without_and_with_the_hole_e": [-0.74, -0.04], "species'_gain_of_bader_electrons_with_the_hole": 0.28, "correction_for_the_hole's_images_already_included_eV": 2.02}}, {"line": "Si 2p3/2", "atom": "Si4", "which_is": "Si in Cl4Si2, bonded to 3 Cl and Si, and to N of the surface", "atoms_like_it_with_itself": 1, "bond_lengths_ang": {"Cl": [2.05, 2.39, 2.41], "Si": [2.34], "surface N": [1.74]}, "height_over_the_clean_face's_outermost_heavy_atom_ang": 1.2, "binding_energy_eV": {"r²SCAN": 108.45, "HSE06": 108.62, "PBEsol": 108.33}, "shifts": [{"from": "the substrate's own line", "eV": {"r²SCAN": 1.65, "HSE06": 1.81, "PBEsol": 1.6}, "initial-state_part_in_r²SCAN_eV": 2.04, "final-state_part_in_r²SCAN_eV": -0.39}, {"from": "free Si2Cl6's Si bonded to 3 Cl and Si", "eV": {"r²SCAN": -0.73, "HSE06": -0.68, "PBEsol": -0.72}, "initial-state_part_in_r²SCAN_eV": 0.64, "final-state_part_in_r²SCAN_eV": -1.37}], "in_r²SCAN": {"bader_charge_without_and_with_the_hole_e": [2.19, 1.37], "species'_gain_of_bader_electrons_with_the_hole": 0.51, "correction_for_the_hole's_images_already_included_eV": 2.04}}, {"line": "Cl 2p3/2", "atom": "Cl5", "which_is": "Cl, bonded to Si of the surface", "atoms_like_it_with_itself": 2, "bond_lengths_ang": {"surface Si": [2.02]}, "height_over_the_clean_face's_outermost_heavy_atom_ang": 1.6, "binding_energy_eV": {"r²SCAN": 204.83, "HSE06": 204.79, "PBEsol": 204.86}, "shifts": [{"from": "free Si2Cl6's Cl bonded to Si", "eV": {"r²SCAN": -1.63, "HSE06": -1.67, "PBEsol": -1.56}, "initial-state_part_in_r²SCAN_eV": -0.64, "final-state_part_in_r²SCAN_eV": -0.99}], "in_r²SCAN": {"bader_charge_without_and_with_the_hole_e": [-0.75, 0.02], "species'_gain_of_bader_electrons_with_the_hole": 0.2, "range_of_the_like_atoms'_initial-state_shifts_from_this_one_eV": [0.0, 0.06], "correction_for_the_hole's_images_already_included_eV": 2.05}}, {"line": "Cl 2p3/2", "atom": "Cl6", "which_is": "Cl in Cl4Si2, bonded to Si", "atoms_like_it_with_itself": 1, "bond_lengths_ang": {"Si": [2.05]}, "height_over_the_clean_face's_outermost_heavy_atom_ang": 3.2, "binding_energy_eV": {"r²SCAN": 205.61, "HSE06": 205.64, "PBEsol": 205.62}, "shifts": [{"from": "free Si2Cl6's Cl bonded to Si", "eV": {"r²SCAN": -0.84, "HSE06": -0.83, "PBEsol": -0.8}, "initial-state_part_in_r²SCAN_eV": 0.34, "final-state_part_in_r²SCAN_eV": -1.18}], "in_r²SCAN": {"bader_charge_without_and_with_the_hole_e": [-0.71, 0.02], "species'_gain_of_bader_electrons_with_the_hole": 0.28, "correction_for_the_hole's_images_already_included_eV": 2.22}}, {"line": "N 1s", "atom": "N7", "which_is": "surface N bonded to 3 Si, and to Si of the species", "atoms_like_it_with_itself": 1, "bond_lengths_ang": {"Si": [1.8, 1.8, 1.82], "species Si": [1.94]}, "height_over_the_clean_face's_outermost_heavy_atom_ang": -1.5, "binding_energy_eV": {"r²SCAN": 403.9, "HSE06": 403.96, "PBEsol": 404.02}, "shifts": [{"from": "the substrate's own line", "eV": {"r²SCAN": 1.26, "HSE06": 1.3, "PBEsol": 1.21}, "initial-state_part_in_r²SCAN_eV": 1.46, "final-state_part_in_r²SCAN_eV": -0.2}], "in_r²SCAN": {"bader_charge_without_and_with_the_hole_e": [-2.33, -1.77], "correction_for_the_hole's_images_already_included_eV": 1.86}}, {"line": "Si 2p3/2", "atom": "Si8", "which_is": "surface Si bonded to 3 N, and to Cl of the species", "atoms_like_it_with_itself": 3, "bond_lengths_ang": {"N": [1.6, 1.75, 1.78], "species Cl": [2.15]}, "height_over_the_clean_face's_outermost_heavy_atom_ang": -0.3, "binding_energy_eV": {"r²SCAN": 107.02, "HSE06": 107.08, "PBEsol": 106.93}, "shifts": [{"from": "the substrate's own line", "eV": {"r²SCAN": 0.21, "HSE06": 0.27, "PBEsol": 0.2}, "initial-state_part_in_r²SCAN_eV": 0.26, "final-state_part_in_r²SCAN_eV": -0.05}], "in_r²SCAN": {"bader_charge_without_and_with_the_hole_e": [3.0, 2.81], "range_of_the_like_atoms'_initial-state_shifts_from_this_one_eV": [-0.27, 0.03], "correction_for_the_hole's_images_already_included_eV": 1.91}}, {"line": "Si 2p3/2", "atom": "Si9", "which_is": "surface Si bonded to 3 N, and to Cl of the species", "atoms_like_it_with_itself": 2, "bond_lengths_ang": {"N": [1.73, 1.74, 1.76], "species Cl": [2.02]}, "height_over_the_clean_face's_outermost_heavy_atom_ang": -0.2, "binding_energy_eV": {"r²SCAN": 107.68, "HSE06": 107.71, "PBEsol": 107.55}, "shifts": [{"from": "the substrate's own line", "eV": {"r²SCAN": 0.87, "HSE06": 0.9, "PBEsol": 0.82}, "initial-state_part_in_r²SCAN_eV": 0.87, "final-state_part_in_r²SCAN_eV": 0.0}], "in_r²SCAN": {"bader_charge_without_and_with_the_hole_e": [3.04, 2.85], "correction_for_the_hole's_images_already_included_eV": 1.93}}, {"line": "N 1s", "atom": "N10", "which_is": "surface N bonded to 2 Si, and to Si of the species", "atoms_like_it_with_itself": 1, "bond_lengths_ang": {"Si": [1.72, 1.75], "species Si": [1.81]}, "height_over_the_clean_face's_outermost_heavy_atom_ang": -0.3, "binding_energy_eV": {"r²SCAN": 403.07, "HSE06": 403.13, "PBEsol": 403.24}, "shifts": [{"from": "the substrate's own line", "eV": {"r²SCAN": 0.43, "HSE06": 0.47, "PBEsol": 0.43}, "initial-state_part_in_r²SCAN_eV": 0.56, "final-state_part_in_r²SCAN_eV": -0.13}], "in_r²SCAN": {"bader_charge_without_and_with_the_hole_e": [-2.24, -1.7], "correction_for_the_hole's_images_already_included_eV": 1.91}}, {"line": "N 1s", "atom": "N11", "which_is": "surface N bonded to 2 Si, and to Si of the species", "atoms_like_it_with_itself": 2, "bond_lengths_ang": {"Si": [1.76, 1.76], "species Si": [1.74]}, "height_over_the_clean_face's_outermost_heavy_atom_ang": -0.2, "binding_energy_eV": {"r²SCAN": 403.62, "HSE06": 403.68, "PBEsol": 403.75}, "shifts": [{"from": "the substrate's own line", "eV": {"r²SCAN": 0.99, "HSE06": 1.02, "PBEsol": 0.94}, "initial-state_part_in_r²SCAN_eV": 1.05, "final-state_part_in_r²SCAN_eV": -0.06}], "in_r²SCAN": {"bader_charge_without_and_with_the_hole_e": [-2.27, -1.71], "correction_for_the_hole's_images_already_included_eV": 1.95}}], "agreement_of_the_functionals": {"shifts_whose_sign_they_agree_on": 13, "shifts_whose_sign_they_disagree_on": 0, "their_mean_span": "0.09 eV, or 9% of the shifts' mean size"}, "clean_face's_top_atoms'_binding_energies_in_r²SCAN_eV": ["N bonded to 3 Si, 0.0 Å deep: 404.16", "Si bonded to 3 N, 0.5 Å deep: 107.24", "N bonded to 2 Si, 0.2 Å deep: 401.74", "Si bonded to 4 N, 1.6 Å deep: 106.64", "N bonded to 3 Si, 1.7 Å deep: 402.12", "N bonded to 3 Si, 1.7 Å deep: 402.98"], "structure": {"about": "In Å, with z along the outward normal. The atoms with lines are numbered, and the rest of the species and the slab's nearest atoms follow.", "cell_ang": [[13.158, 0.0, 0.0], [-6.579, 11.395, 0.0], [0.0, 0.0, 21.0]], "atoms": ["Si1 0.00 0.00 0.00", "Cl2 2.92 0.95 1.21", "Cl3 -1.62 0.77 1.31", "Si4 1.78 -1.17 0.98", "Cl5 0.78 4.08 1.32", "Cl6 2.21 -1.37 2.98", "N7 0.55 -0.48 -1.80", "Si8 0.23 -4.25 -0.53", "Si9 4.34 -2.03 -0.45", "N10 0.52 1.64 -0.55", "N11 2.60 -1.75 -0.43", "Cl 0.66 -3.25 1.32", "Cl 4.78 -2.98 1.28", "N 0.88 -5.72 -0.50", "Si 1.32 1.15 -2.00", "N 4.72 -2.87 -1.91", "N 5.02 -0.43 -0.37", "N 0.61 -3.26 -1.92", "Si 0.08 3.34 -0.42", "Si 1.65 -1.90 -1.91", "N -1.54 -4.23 -0.31", "Si -1.24 -0.64 -2.08", "N -1.42 -1.38 -0.54", "Si 4.10 1.04 -0.57", "Si -2.52 1.78 -0.59", "N -1.67 3.25 -0.34", "N -1.88 0.92 -1.99", "N 3.00 0.92 -1.96", "Si 1.27 -6.51 -1.90", "Si 6.67 -0.45 -0.76", "N 0.65 4.20 -1.86", "Si 0.15 -4.09 -3.42", "N 2.55 -1.87 -3.39", "N 0.81 1.93 -3.43", "N -1.62 -1.51 -3.47", "Si -2.31 -2.78 -0.72", "Si 4.30 -2.07 -3.40"]}, "run_times": ["the ground state of a slab in VASP, in PBEsol and then r²SCAN and then HSE06, with its answer to a field (131 atoms): 1,181 s on 16 vCPUs (Intel Xeon).", "a core hole of a slab in VASP, in PBEsol and then r²SCAN and then HSE06, 11 runs (131 atoms): 686 to 1,216 s each on 16 vCPUs (AMD EPYC, Intel Xeon)."]}